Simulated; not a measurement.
{"step": "Al(N(CH3)2)Cl* → AlCl* + N(CH3)2*", "face": "θ-CuAl₂(001)", "about": "Part of a network of reactions for the thermal atomic layer deposition of CuAl2 on itself. The slab was cut from the crystal at rev-vdW-DF2's lattice (a = 6.044, c = 4.870 Å), and is 7.1 Å thick, with its lowest 55% of atoms held and Al outermost. In rev-vdW-DF2 it had the lowest surface energy of 29 endings of 9 low-index faces that aren't polar, each in its smallest cell, at chemical potentials midway between those of the film's equilibria with its two neighbouring solids. In rev-vdW-DF2's tests of this slab with Cl, CO and an adatom, a finer k-mesh than the energies' moved an energy of adsorption by up to 0.07 eV (5.8%), a wider cell (where the site was the same) by 0.02 eV (1.8%), and more held layers by 0.10 eV (8.0%), where the percentages are of those energies' mean size. The film is taken to be this form of the crystal, though it may grow in another, or be amorphous.", "method": "Plane-wave PAW DFT in our DFT code. rev-vdW-DF2 made the structures and vibrations, from starts that learned potentials proposed, and r²SCAN+rVV10, optB88-vdW and RPBE are single points on those structures. optB88-vdW is close kin to rev-vdW-DF2, so their agreement shows little, and RPBE has no dispersion, so it binds large fragments too weakly. A star marks what is adsorbed. Each fragment is alone in its cell on a clean face, where a film that grows is crowded and rough. Energies are electronic, with no zero-point energy unless they say so. The slab is Al64Cu24, with its lowest 48 atoms held, in a cell of 1.46 nm² by 25 Å, with a dipole correction. Its k-mesh is 3×3 for structures and 3×3 for energies, which are extrapolated from a Gaussian smearing of 0.2 eV. Each energy had a search for lower electronic states. rev-vdW-DF2's also tested for a magnet, and the other methods have spin only where it found one. Wavenumbers are with the slab held still, so by the reduced mass the stretch of a bond to one of its atoms is too low, by up to about half where that atom is much the lighter. Reactants and products are each at their lowest found, and apart, from runs that aren't among those timed here. Atoms count as bonded within 1.22 times the sum of their covalent radii plus 0.1 Å, and hollows of different stacking aren't told apart.", "search": "The learned potential PET-MAD began 18 scans and 40 guesses with the bonds half made, and refined the lowest, which it also tried at 24 other places. Another learned potential climbed from 32 copies of the lowest tops. DFT tried 4 of the lowest paths, and a lower one may exist. Moves between sites and conformers are taken to be faster than the step. One calculator jumped between all these structures, which is the likely cause of any warning on its trajectory's energy.", "known_errors": ["Against 15 barriers of small molecules on Ru, Rh, Ir and NiAl, derived from measurements (three are those of functionals that match molecular beams, one of them RPBE), the mean absolute error was 0.41 eV (46% of the mean size) in rev-vdW-DF2, 0.50 (55%) in r²SCAN+rVV10, 0.35 (39%) in optB88-vdW and 0.16 (18%) in RPBE. On average rev-vdW-DF2 put the 7 from the gas 0.56 eV (77%) too low, the 5 splittings on the surface 0.29 eV (31%) too low and the 3 recombinations 0.28 eV (22%) too high. In rev-vdW-DF2, 29 differences between them of over 0.2 eV (0.87 on average) were 58% off, and 86% had the right sign. So rev-vdW-DF2 missed our pass mark (0.2 eV and 25%, with differences under 50% off and 85% right in sign). RPBE met it. Trends between faces are barely tested. No measured case had a halogen, a precursor or a large ligand, or was on Mo or a silicide.", "In all 26 whole reactions that were checked against tabulated enthalpies (of metal halides, carbonyls and RuO₄), all four methods put the way from the gaseous precursor to the film too far uphill, by a mean 1.6 to 1.9 eV a molecule (47% to 57% of the mean size). Their spread doesn't show this error, and how it's shared among the steps is unknown.", "A random 162 steps were searched again on PET-MAD alone, about three times as hard and from another seed. In rev-vdW-DF2 its top was over 0.1 eV lower (about 14% of a typical barrier) in 24, and that much higher in 11. Only 10 of the lower ones were converged saddles that lead to the products, and those were at most 0.5 eV lower.", "As a test of the program alone, VASP made r²SCAN+rVV10 single points on the same structures for 1099 steps of smaller fragments without spin. Its barriers differed from our DFT code's by a mean 0.004 eV (0.6% of their mean size), and by at most 0.03."], "outcome": "The top is a saddle that was converged on DFT's forces, with a negative curvature along its mode. DFT relaxations from its two sides gave the structures before and after it. Those could stop at 0.05 eV/Å, so either may be a shelf and no true minimum.", "top_above_the_reactants_eV": {"rev-vdW-DF2": 1.06, "r²SCAN+rVV10": 1.26, "optB88-vdW": 1.05, "RPBE": 0.92, "range": "0.34 eV, 32% of their mean size (0.21 eV without RPBE)"}, "reaction_energy_eV": {"rev-vdW-DF2": 0.72, "r²SCAN+rVV10": 0.71, "optB88-vdW": 0.85, "RPBE": 0.79, "range": "0.14 eV, 18% of their mean size (0.14 eV without RPBE)", "signs": "agree"}, "rates": {"about": "By transition-state theory, at kT/h over the highest in free energy of the top and the two sides, with no tunnelling, diffusion or count of equivalent paths. Where two fragments meet, a constant is per site, and is to be multiplied by both coverages. The adsorbate's atoms vibrate harmonically on a rigid slab, with imaginary modes and those under 50 cm⁻¹ raised to that, which understates the entropy of what is loosely bound.", "°C": [200, 300, 400], "forward": {"rev-vdW-DF2_zero_point_change_to_the_top_eV": -0.06, "rev-vdW-DF2_prefactor_over_the_top_at_300_°C_per_s": "3.4e+13", "log10_rate_constant_per_s": {"rev-vdW-DF2": [2.7, 4.7, 6.0], "r²SCAN+rVV10": [0.7, 3.0, 4.6], "optB88-vdW": [2.9, 4.8, 6.1], "RPBE": [4.2, 5.9, 7.1], "range": [3.5, 2.9, 2.5], "range_without_RPBE": [2.2, 1.8, 1.5]}}, "backward": {"rev-vdW-DF2_zero_point_change_to_the_top_eV": 0.0, "rev-vdW-DF2_prefactor_over_the_top_at_300_°C_per_s": "8.8e+12", "log10_rate_constant_per_s": {"rev-vdW-DF2": [9.3, 9.9, 10.4], "r²SCAN+rVV10": [7.1, 8.2, 8.9], "optB88-vdW": [10.8, 11.2, 11.4], "RPBE": [11.6, 11.8, 12.0], "range": [4.5, 3.6, 3.1], "range_without_RPBE": [3.7, 3.0, 2.5]}}}, "in_rev-vdW-DF2": {"apart": {"Al(N(CH3)2)Cl*": "Al to 3 Al; N to 1 Al", "AlCl*": "Al to 4 Al and 1 Cu; Cl to 1 Al", "N(CH3)2*": "N to 2 Al"}, "along_the_path": {"before": {"eV_against_the_top_on_the_structures_mesh": -1.07, "parting_Al1–N6_Å": 1.97, "bonded": "Al to 3 Al; N to 1 Al"}, "top": {"eV_against_the_top_on_the_structures_mesh": 0.0, "parting_Al1–N6_Å": 3.31, "bonded": "Al to 3 Al; N to 1 Al"}, "after": {"eV_against_the_top_on_the_structures_mesh": -0.57, "parting_Al1–N6_Å": 4.16, "bonded": "Al to 4 Al; N to 2 Al"}}, "at_the_top": {"bonds_to_the_slab_Å": {"Al1–Al(s)": [2.6, 2.6, 2.71], "N6–Al(s)": [1.83]}, "own_bonds_Å": {"C2–N6": 1.45, "N6–C7": 1.45, "Al1–Cl11": 2.14}, "bader_charge_e": -0.58, "bader_charges_e": {"Al1": 0.99, "C2": 0.33, "N6": -1.39, "C7": 0.33, "Cl11": -0.82}, "work_function_eV": {"clean": 4.06, "with_it": 4.48}, "largest_move_of_a_slab_atom_Å": 0.83, "wavenumbers_cm-1": "75i 49 63 63 110 114 148 155 202 206 225 257 270 492 501 944 1039 1061 1106 1145 1230 1382 1403 1409 1421 1436 1453 2857 2858 2910 2915 2962 2962", "structure_Å": "Al1 0.00 0.00 2.05; C2 3.38 1.67 2.96; H3 2.96 1.22 3.88; H4 4.17 2.38 3.27; H5 3.84 0.87 2.37; N6 2.34 2.34 2.19; C7 1.67 3.38 2.96; H8 0.87 3.84 2.37; H9 2.38 4.17 3.27; H10 1.22 2.96 3.88; Cl11 0.14 0.14 4.18; Al(s) 1.72 -0.97 0.35; Al(s) -1.51 -1.51 0.38; Al(s) -0.97 1.72 0.35; Al(s) 1.99 1.98 0.43"}}, "notes_on_the_results": {"doubts": ["The top moves an atom of the slab by 0.83 Å, so it doesn't simply lie on the face as that was cut.", "The minimum just after the top lies 0.25 eV below the products apart, so the way back from there is that much higher."]}, "run_times": ["a search for a fragment's poses with the learned potential PET-MAD (99 atoms): 583 s on 16 vCPUs (Intel Xeon).", "a search for a step's saddles with the learned potential PET-MAD (99 atoms): 627 s on 16 vCPUs (Intel Xeon).", "rev-vdW-DF2 search for a saddle and its ends in our DFT code, with the learned potential PET-MAD choosing the steps, 2 runs (99 atoms): 607 to 1,262 s each on 16 vCPUs (AMD EPYC).", "rev-vdW-DF2 relaxation of a slab in our DFT code (88 atoms): 45 s on 16 vCPUs (AMD EPYC).", "rev-vdW-DF2 single point on a slab in our DFT code, with a search for lower electronic states, 3 runs (88 to 99 atoms): 29 to 243 s each on 16 vCPUs (AMD EPYC).", "r²SCAN+rVV10 single point on a slab in our DFT code, with a search for lower electronic states, 2 runs (88 to 99 atoms): 112 to 688 s each on 16 vCPUs (AMD EPYC, Intel Xeon).", "optB88-vdW single point on a slab in our DFT code, with a search for lower electronic states, 2 runs (88 to 99 atoms): 32 to 173 s each on 16 vCPUs (AMD EPYC, Intel Xeon).", "RPBE single point on a slab in our DFT code, with a search for lower electronic states, 2 runs (88 to 99 atoms): 34 to 38 s each on 16 vCPUs (AMD EPYC).", "searches for saddles and their ends with a learned potential, and not DFT (99 atoms): 15 s on one shared H100.", "rev-vdW-DF2 force constants of an adsorbate by finite differences in our DFT code, 2 runs (99 atoms): 753 to 937 s each on 16 vCPUs (AMD EPYC)."]}